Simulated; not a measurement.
{"material": "amorphous Al₀.₆Si₀.₄O₁.₇ on InAs", "family": "amorphous insulators on silicon, germanium and other cubic channels", "design": {"channel": "InAs", "host": "Al", "guest": "Si", "share": 0.4, "nitrogen": 0}, "what": "one periodic stack of amorphous Al₀.₆Si₀.₄O₁.₇ and InAs(001), with two interfaces", "formula": "Al40In48As40O126Si27", "method": "A stack is periodic, with two abrupt interfaces on InAs(001), and has no native oxide, interlayer, hydrogen or fixed charge. Both of the channel's faces end in In. The insulator has just enough extra anions to take the electrons of the faces' cut bonds. The insulator was melted and quenched between the faces by the learned potential PET-MAD, with every mass set to 25 u, under restraints that keep the channel whole, its back bonds free of anions, the anions apart and the film unpolarised. Then r²SCAN relaxed it for up to about eight steps at one k-point, with the channel's inner planes held, and lined up the two sides by the potentials at their atoms. The insulator's edges are medians over 6 cells of the glass alone, which PET-MAD quenched and r²SCAN relaxed. They are from PBE0 with 1/ε∞ of exact exchange, in one snapshot of PET-MAD's zero-point and 300 K vibrations. The channel's edges are HSE06's at r²SCAN's lattice, with the valence edge raised as spin–orbit coupling raises r²SCAN's. The code is our DFT code, but for the channel's lattice and spin–orbit shift and the glass's ε∞, which are VASP's.", "check_against_measurements": {"summary": "This method failed its check, against internal photoemission from one group on 12 channels and photoemission from seven groups on silicon. Between channels, a change in the insulator's conduction edge over the channel's valence edge was 0.68 eV off (root mean square), where 0.5 was allowed and predicting no change gives 0.70. A change of insulator was 0.69 eV off for electrons, against 0.64, and 0.87 for holes, against 0.92. Without silica, both were about twice as far off as predicting no change. Against internal photoemission, the conduction edges of insulators other than silica lay 0.5 eV too low on silicon, on average, and 0.5 eV too high on germanium. Barriers for holes were 0.7 eV too high on average, and Al₂O₃'s and HfO₂'s on silicon 0.9 to 2.3 eV too high. Nine of the alloy channels weren't compared, SiGe among them. The channel's gap, which the barrier for electrons subtracts, is unchecked, as are the density, the permittivity and the bonds.", "properties": {}}, "caveats": ["The potential feels no long-range field, and it sets where the ions near the interface end up, and so the interface's dipole. Melting eight pairs again in r²SCAN moved their mean barriers by up to 0.7 eV, and the standard errors leave that out.", "A stack has a gap if r²SCAN gives it over 0.3 eV at its one k-point. The others are averaged in, and the mean is unsound if they are the majority.", "By our own rule, a cell is partly crystallised if its cations' strongest Bragg peak is over half a perfect crystal's. Glassy ones have 0.15 to 0.4 of it, and some lie between.", "The hybrid's gaps of these glasses can miss those of real films by about 2 eV either way. Silica's is 9.9 eV against a measured 8.9 (Afanas'ev and Stesmans, 2000)."], "against_photoemission": "This very pair wasn't compared. In the check's Al₂O₃ on InAs, the insulator's conduction edge over the channel's valence edge is 0.26 eV above one group's measured value, and the barrier for holes is 0.80 eV above what follows from that group's gap of the insulator. This design may miss by another amount.", "this_stack": {"electron_barrier_ev": 4.807, "hole_barrier_ev": 3.098, "r2scan_gap_at_one_k_point_ev": 1.293}, "mean_of_all_stacks": {"electron_barrier_ev": 4.294, "hole_barrier_ev": 3.61, "percent_with_a_gap": 100.0}, "partly_crystallised": false, "strongest_bragg_peak_of_the_cations": 0.17, "mean_atom_of_the_channel_faces": {"bonds_to_insulator_anions": 2.812, "bonds_to_insulator_cations": 0.5, "bonds_along_the_face": 0.0, "share_with_under_four_bonds": 0.062}, "largest_force_left_ev_angstrom": 0.039, "quench_ps": 13.8, "structure_from_learned_potential": {"lattice_angstrom": [[12.219, 0.0, 0.0], [0.0, 12.219, 0.0], [0.0, 0.0, 33.713]], "sites_fractional": [["In", 0.9681, 0.9646, 0.4389], ["In", 0.2207, 0.3366, 0.471], ["In", 0.0003, 0.5228, 0.4475], ["In", 0.254, 0.7454, 0.4548], ["In", 0.4621, 0.0033, 0.448], ["In", 0.767, 0.2699, 0.4465], ["In", 0.5121, 0.4919, 0.4494], ["In", 0.7308, 0.7454, 0.449], ["As", 0.1283, 0.3949, 0.4052], ["As", 0.346, 0.1483, 0.4129], ["As", 0.137, 0.8744, 0.407], ["As", 0.3798, 0.6237, 0.4081], ["As", 0.6244, 0.3683, 0.4026], ["As", 0.8725, 0.1241, 0.4042], ["As", 0.6135, 0.885, 0.4086], ["As", 0.8686, 0.637, 0.4039], ["In", 0.0068, 0.2553, 0.363], ["In", 0.2569, 0.0098, 0.3621], ["In", 0.0043, 0.7531, 0.3609], ["In", 0.2571, 0.5063, 0.3604], ["In", 0.4887, 0.2386, 0.3627], ["In", 0.7453, 0.9968, 0.3608], ["In", 0.4994, 0.7517, 0.3618], ["In", 0.7524, 0.501, 0.3609], ["As", 0.125, 0.125, 0.3171], ["As", 0.375, 0.375, 0.3171], ["As", 0.125, 0.625, 0.3171], ["As", 0.375, 0.875, 0.3171], ["As", 0.625, 0.125, 0.3171], ["As", 0.875, 0.375, 0.3171], ["As", 0.625, 0.625, 0.3171], ["As", 0.875, 0.875, 0.3171], ["In", 0.0, 0.0, 0.2718], ["In", 0.25, 0.25, 0.2718], ["In", 0.0, 0.5, 0.2718], ["In", 0.25, 0.75, 0.2718], ["In", 0.5, 0.0, 0.2718], ["In", 0.75, 0.25, 0.2718], ["In", 0.5, 0.5, 0.2718], ["In", 0.75, 0.75, 0.2718], ["As", 0.125, 0.375, 0.2265], ["As", 0.375, 0.125, 0.2265], ["As", 0.125, 0.875, 0.2265], ["As", 0.375, 0.625, 0.2265], ["As", 0.625, 0.375, 0.2265], ["As", 0.875, 0.125, 0.2265], ["As", 0.625, 0.875, 0.2265], ["As", 0.875, 0.625, 0.2265], ["In", 0.0, 0.25, 0.1812], ["In", 0.25, 0.0, 0.1812], ["In", 0.0, 0.75, 0.1812], ["In", 0.25, 0.5, 0.1812], ["In", 0.5, 0.25, 0.1812], ["In", 0.75, 0.0, 0.1812], ["In", 0.5, 0.75, 0.1812], ["In", 0.75, 0.5, 0.1812], ["As", 0.125, 0.125, 0.1359], ["As", 0.375, 0.375, 0.1359], ["As", 0.125, 0.625, 0.1359], ["As", 0.375, 0.875, 0.1359], ["As", 0.625, 0.125, 0.1359], ["As", 0.875, 0.375, 0.1359], ["As", 0.625, 0.625, 0.1359], ["As", 0.875, 0.875, 0.1359], ["In", 0.9958, 0.0013, 0.0916], ["In", 0.2464, 0.2561, 0.0919], ["In", 0.0022, 0.5012, 0.0869], ["In", 0.2567, 0.7405, 0.092], ["In", 0.492, 0.0087, 0.0915], ["In", 0.7494, 0.2531, 0.0924], ["In", 0.4959, 0.5054, 0.092], ["In", 0.7537, 0.7486, 0.0907], ["As", 0.1505, 0.3866, 0.0415], ["As", 0.3584, 0.1234, 0.0462], ["As", 0.1196, 0.8601, 0.0519], ["As", 0.3897, 0.6357, 0.0403], ["As", 0.6051, 0.3638, 0.0505], ["As", 0.8793, 0.1346, 0.0466], ["As", 0.6242, 0.8839, 0.0507], ["As", 0.8838, 0.6419, 0.0421], ["In", 0.0484, 0.2218, 0.0072], ["In", 0.2434, 0.9717, 0.0041], ["In", 0.0228, 0.7778, 0.9879], ["In", 0.31, 0.4947, 0.9883], ["In", 0.4859, 0.2361, 0.9982], ["In", 0.7293, 0.0248, 0.0066], ["In", 0.5024, 0.787, 0.9969], ["In", 0.7446, 0.4954, 0.0186], ["O", 0.7603, 0.9213, 0.9014], ["Al", 0.6267, 0.9213, 0.8769], ["O", 0.9661, 0.5701, 0.6697], ["O", 0.2187, 0.7729, 0.5253], ["O", 0.0807, 0.3712, 0.8842], ["O", 0.8581, 0.7593, 0.6628], ["Al", 0.917, 0.3582, 0.5065], ["Si", 0.8956, 0.392, 0.9506], ["O", 0.2024, 0.524, 0.6348], ["O", 0.0841, 0.0846, 0.6847], ["Al", 0.5121, 0.0947, 0.5476], ["O", 0.2675, 0.908, 0.6884], ["O", 0.2275, 0.4847, 0.5077], ["Si", 0.5482, 0.0906, 0.7372], ["O", 0.1989, 0.9016, 0.8443], ["O", 0.3424, 0.8323, 0.8962], ["O", 0.5685, 0.3574, 0.5921], ["O", 0.8306, 0.9236, 0.9708], ["Si", 0.0194, 0.363, 0.8411], ["Al", 0.2881, 0.1577, 0.9111], ["O", 0.7895, 0.1363, 0.8252], ["Al", 0.3552, 0.2142, 0.7494], ["O", 0.2959, 0.2965, 0.6189], ["Al", 0.6985, 0.6858, 0.8426], ["O", 0.3792, 0.0177, 0.8553], ["O", 0.5461, 0.9545, 0.918], ["O", 0.2697, 0.5196, 0.7932], ["O", 0.1879, 0.4585, 0.9426], ["O", 0.952, 0.8395, 0.7631], ["Si", 0.2055, 0.2108, 0.8228], ["O", 0.6334, 0.531, 0.9535], ["O", 0.1021, 0.2061, 0.612], ["O", 0.5977, 0.0221, 0.8387], ["Al", 0.8484, 0.0132, 0.9283], ["Si", 0.5184, 0.8805, 0.6951], ["Si", 0.8399, 0.2069, 0.5513], ["O", 0.1238, 0.0864, 0.9814], ["Al", 0.3659, 0.4013, 0.7957], ["O", 0.5107, 0.0151, 0.7014], ["O", 0.6559, 0.8586, 0.701], ["Al", 0.0344, 0.4667, 0.6943], ["O", 0.5302, 0.3596, 0.6778], ["O", 0.2686, 0.0753, 0.6347], ["Al", 0.0823, 0.7837, 0.7535], ["O", 0.2092, 0.2494, 0.9387], ["Al", 0.5708, 0.6356, 0.5172], ["O", 0.3586, 0.4263, 0.8502], ["O", 0.5103, 0.7033, 0.935], ["Si", 0.872, 0.8209, 0.5161], ["O", 0.6588, 0.2069, 0.6496], ["O", 0.944, 0.0625, 0.7556], ["Al", 0.6263, 0.2102, 0.6004], ["Al", 0.7415, 0.9266, 0.7378], ["O", 0.3901, 0.8517, 0.4727], ["O", 0.8903, 0.3814, 0.4544], ["O", 0.2292, 0.7215, 0.7531], ["O", 0.0639, 0.6609, 0.7872], ["Al", 0.3255, 0.8256, 0.6484], ["O", 0.8165, 0.2887, 0.772], ["Si", 0.4681, 0.3169, 0.5092], ["Al", 0.1733, 0.3927, 0.6245], ["O", 0.4787, 0.1873, 0.5098], ["O", 0.2617, 0.804, 0.6035], ["O", 0.4355, 0.3899, 0.9679], ["O", 0.6357, 0.8105, 0.8465], ["Al", 0.496, 0.4999, 0.8517], ["O", 0.4137, 0.8035, 0.5515], ["O", 0.7966, 0.9329, 0.7891], ["O", 0.8609, 0.6584, 0.7307], ["O", 0.4683, 0.8523, 0.6522], ["Si", 0.0923, 0.7225, 0.5209], ["Si", 0.139, 0.9683, 0.8086], ["O", 0.7994, 0.4374, 0.5283], ["O", 0.2576, 0.2112, 0.8656], ["O", 0.0807, 0.6316, 0.5541], ["Si", 0.5952, 0.2865, 0.8624], ["O", 0.227, 0.0221, 0.9087], ["O", 0.6208, 0.5676, 0.8369], ["O", 0.8235, 0.225, 0.5029], ["O", 0.5925, 0.2074, 0.7244], ["O", 0.296, 0.268, 0.7933], ["O", 0.0702, 0.6461, 0.9456], ["O", 0.9396, 0.4168, 0.7284], ["O", 0.4069, 0.9287, 0.9766], ["O", 0.9796, 0.0346, 0.9154], ["O", 0.6297, 0.2971, 0.9604], ["Al", 0.0364, 0.2121, 0.6603], ["Si", 0.2996, 0.7435, 0.5646], ["O", 0.1305, 0.3915, 0.5737], ["O", 0.0147, 0.3248, 0.9528], ["O", 0.4945, 0.2262, 0.8425], ["Al", 0.5576, 0.4124, 0.9417], ["O", 0.9068, 0.5135, 0.9323], ["O", 0.554, 0.398, 0.8886], ["O", 0.8592, 0.8664, 0.4696], ["O", 0.3695, 0.4947, 0.6874], ["Si", 0.465, 0.4367, 0.7101], ["O", 0.0988, 0.6772, 0.4747], ["O", 0.737, 0.3551, 0.7036], ["Al", 0.6023, 0.5363, 0.7796], ["Al", 0.6662, 0.4028, 0.5539], ["O", 0.0047, 0.4741, 0.5067], ["O", 0.4088, 0.1268, 0.9385], ["O", 0.8336, 0.9648, 0.7002], ["O", 0.7365, 0.9357, 0.6223], ["O", 0.7379, 0.2746, 0.5718], ["Si", 0.9333, 0.9551, 0.7826], ["O", 0.4743, 0.1761, 0.5895], ["Al", 0.2554, 0.5725, 0.6782], ["O", 0.6888, 0.3263, 0.8323], ["O", 0.0091, 0.974, 0.8216], ["O", 0.4107, 0.6186, 0.865], ["O", 0.3983, 0.3589, 0.4707], ["Si", 0.7892, 0.6269, 0.7674], ["O", 0.7182, 0.6823, 0.9007], ["Al", 0.3487, 0.5123, 0.5326], ["Si", 0.6356, 0.6567, 0.937], ["O", 0.0031, 0.8212, 0.5252], ["O", 0.8553, 0.3869, 0.9952], ["O", 0.5875, 0.3745, 0.5088], ["O", 0.1822, 0.6012, 0.8714], ["O", 0.6422, 0.0817, 0.5687], ["Al", 0.2879, 0.5498, 0.8451], ["O", 0.5481, 0.5158, 0.7322], ["Si", 0.2348, 0.172, 0.6066], ["O", 0.5774, 0.7753, 0.5064], ["O", 0.1338, 0.8798, 0.959], ["O", 0.191, 0.0898, 0.8053], ["Si", 0.818, 0.3868, 0.7398], ["Al", 0.1006, 0.0062, 0.9376], ["O", 0.6501, 0.0279, 0.7589], ["O", 0.3074, 0.6327, 0.9426], ["Si", 0.8022, 0.2648, 0.8185], ["Al", 0.71, 0.0355, 0.8076], ["Al", 0.4724, 0.0919, 0.8282], ["Al", 0.429, 0.3129, 0.5953], ["Al", 0.9784, 0.6173, 0.8262], ["O", 0.4576, 0.1147, 0.7731], ["O", 0.7571, 0.4921, 0.765], ["O", 0.4976, 0.9799, 0.5152], ["O", 0.9522, 0.2806, 0.5536], ["O", 0.1556, 0.5267, 0.7171], ["Al", 0.7768, 0.8722, 0.6633], ["O", 0.6805, 0.7439, 0.9704], ["O", 0.9621, 0.6565, 0.8754], ["Al", 0.3102, 0.796, 0.7218], ["Al", 0.9406, 0.0699, 0.7043], ["O", 0.2299, 0.1725, 0.5589], ["Al", 0.1023, 0.2535, 0.5544], ["O", 0.1527, 0.9093, 0.7669], ["O", 0.907, 0.1848, 0.6767], ["O", 0.0968, 0.2816, 0.8161], ["O", 0.9011, 0.3067, 0.8458], ["O", 0.8129, 0.3247, 0.922], ["O", 0.6522, 0.2026, 0.8937], ["Si", 0.4833, 0.0202, 0.9519], ["Si", 0.9539, 0.6343, 0.921], ["O", 0.0999, 0.2637, 0.5017], ["O", 0.6666, 0.6723, 0.7741], ["Si", 0.6361, 0.2825, 0.6871], ["O", 0.3958, 0.3749, 0.547], ["Si", 0.9376, 0.6856, 0.6899], ["Si", 0.291, 0.937, 0.8756], ["Si", 0.4693, 0.8501, 0.5125], ["O", 0.7929, 0.8868, 0.5436], ["O", 0.0057, 0.4793, 0.8218], ["Si", 0.7206, 0.2345, 0.9328], ["Al", 0.1757, 0.5915, 0.7633], ["O", 0.833, 0.6929, 0.51], ["Al", 0.2273, 0.0478, 0.6848], ["O", 0.6639, 0.5962, 0.4764], ["O", 0.0487, 0.7439, 0.7047], ["O", 0.8358, 0.6514, 0.8133], ["O", 0.8963, 0.7361, 0.9445], ["Si", 0.1299, 0.3467, 0.927], ["Al", 0.111, 0.4986, 0.5399], ["Al", 0.7576, 0.9901, 0.5773], ["O", 0.4046, 0.3511, 0.7433], ["O", 0.6515, 0.5627, 0.5516], ["O", 0.3026, 0.7086, 0.6786], ["O", 0.2931, 0.1417, 0.7146], ["O", 0.3238, 0.6145, 0.5663], ["O", 0.5707, 0.08, 0.9826], ["Al", 0.7776, 0.8146, 0.9394], ["O", 0.4516, 0.5706, 0.5027], ["O", 0.8595, 0.0889, 0.5682], ["Al", 0.1842, 0.5928, 0.9216], ["O", 0.0834, 0.3518, 0.6649], ["Al", 0.3883, 0.7029, 0.9068], ["Al", 0.7653, 0.57, 0.517], ["O", 0.4486, 0.8249, 0.7303], ["O", 0.7773, 0.1255, 0.9498], ["O", 0.5014, 0.4501, 0.802]]}, "structure_after_r2scan": {"lattice_angstrom": [[12.219, 0.0, 0.0], [0.0, 12.219, 0.0], [0.0, 0.0, 33.713]], "sites_fractional": [["In", 0.9655, 0.9617, 0.4409], ["In", 0.2102, 0.337, 0.4715], ["In", 0.9938, 0.5239, 0.4486], ["In", 0.2514, 0.7417, 0.4544], ["In", 0.4577, 0.0023, 0.4482], ["In", 0.7678, 0.2695, 0.4487], ["In", 0.5114, 0.4861, 0.4498], ["In", 0.7207, 0.7463, 0.451], ["As", 0.1234, 0.3969, 0.4053], ["As", 0.3413, 0.1463, 0.4127], ["As", 0.1337, 0.8723, 0.4076], ["As", 0.3803, 0.6214, 0.4089], ["As", 0.6251, 0.3641, 0.4032], ["As", 0.8712, 0.1216, 0.4052], ["As", 0.6113, 0.8882, 0.4085], ["As", 0.8617, 0.6388, 0.4052], ["In", 0.0045, 0.2534, 0.3639], ["In", 0.2541, 0.0064, 0.3623], ["In", 0.001, 0.7501, 0.3618], ["In", 0.2572, 0.5054, 0.361], ["In", 0.4869, 0.2368, 0.3634], ["In", 0.7454, 0.9967, 0.3609], ["In", 0.4986, 0.7514, 0.3626], ["In", 0.7514, 0.4995, 0.3617], ["As", 0.125, 0.125, 0.3171], ["As", 0.375, 0.375, 0.3171], ["As", 0.125, 0.625, 0.3171], ["As", 0.375, 0.875, 0.3171], ["As", 0.625, 0.125, 0.3171], ["As", 0.875, 0.375, 0.3171], ["As", 0.625, 0.625, 0.3171], ["As", 0.875, 0.875, 0.3171], ["In", 0.0, 0.0, 0.2718], ["In", 0.25, 0.25, 0.2718], ["In", 0.0, 0.5, 0.2718], ["In", 0.25, 0.75, 0.2718], ["In", 0.5, 0.0, 0.2718], ["In", 0.75, 0.25, 0.2718], ["In", 0.5, 0.5, 0.2718], ["In", 0.75, 0.75, 0.2718], ["As", 0.125, 0.375, 0.2265], ["As", 0.375, 0.125, 0.2265], ["As", 0.125, 0.875, 0.2265], ["As", 0.375, 0.625, 0.2265], ["As", 0.625, 0.375, 0.2265], ["As", 0.875, 0.125, 0.2265], ["As", 0.625, 0.875, 0.2265], ["As", 0.875, 0.625, 0.2265], ["In", 0.0, 0.25, 0.1812], ["In", 0.25, 0.0, 0.1812], ["In", 0.0, 0.75, 0.1812], ["In", 0.25, 0.5, 0.1812], ["In", 0.5, 0.25, 0.1812], ["In", 0.75, 0.0, 0.1812], ["In", 0.5, 0.75, 0.1812], ["In", 0.75, 0.5, 0.1812], ["As", 0.125, 0.125, 0.1359], ["As", 0.375, 0.375, 0.1359], ["As", 0.125, 0.625, 0.1359], ["As", 0.375, 0.875, 0.1359], ["As", 0.625, 0.125, 0.1359], ["As", 0.875, 0.375, 0.1359], ["As", 0.625, 0.625, 0.1359], ["As", 0.875, 0.875, 0.1359], ["In", 0.9971, 0.0003, 0.0911], ["In", 0.2483, 0.2542, 0.0908], ["In", 0.0027, 0.4994, 0.0863], ["In", 0.2583, 0.7388, 0.0913], ["In", 0.4928, 0.0077, 0.0912], ["In", 0.7523, 0.2508, 0.0912], ["In", 0.4981, 0.5026, 0.0913], ["In", 0.7549, 0.7471, 0.0903], ["As", 0.1497, 0.3843, 0.0404], ["As", 0.3579, 0.118, 0.0452], ["As", 0.1164, 0.8547, 0.0518], ["As", 0.3899, 0.6315, 0.0399], ["As", 0.6065, 0.3603, 0.0493], ["As", 0.881, 0.1306, 0.0448], ["As", 0.6235, 0.8804, 0.0511], ["As", 0.884, 0.6395, 0.0412], ["In", 0.0525, 0.2153, 0.0056], ["In", 0.2429, 0.9626, 0.0033], ["In", 0.0177, 0.7738, 0.9871], ["In", 0.3117, 0.4877, 0.9876], ["In", 0.4887, 0.228, 0.9973], ["In", 0.7321, 0.0146, 0.0056], ["In", 0.5041, 0.7821, 0.9969], ["In", 0.742, 0.4954, 0.016], ["O", 0.7589, 0.9148, 0.9001], ["Al", 0.626, 0.9138, 0.8758], ["O", 0.9673, 0.5635, 0.669], ["O", 0.2192, 0.7702, 0.5245], ["O", 0.0831, 0.3623, 0.8834], ["O", 0.8594, 0.7526, 0.6607], ["Al", 0.9277, 0.3484, 0.506], ["Si", 0.897, 0.387, 0.9494], ["O", 0.2024, 0.5206, 0.6353], ["O", 0.0856, 0.0802, 0.6837], ["Al", 0.509, 0.0884, 0.5468], ["O", 0.2703, 0.9058, 0.6866], ["O", 0.2216, 0.4816, 0.5079], ["Si", 0.5492, 0.0862, 0.736], ["O", 0.1985, 0.8947, 0.8435], ["O", 0.3407, 0.8233, 0.8954], ["O", 0.5636, 0.3525, 0.5904], ["O", 0.8307, 0.9121, 0.9693], ["Si", 0.0217, 0.3543, 0.8405], ["Al", 0.2884, 0.1495, 0.9105], ["O", 0.7918, 0.1266, 0.8239], ["Al", 0.3568, 0.2095, 0.7479], ["O", 0.2931, 0.2929, 0.6175], ["Al", 0.6945, 0.6833, 0.8337], ["O", 0.3805, 0.0085, 0.8541], ["O", 0.5455, 0.9457, 0.9172], ["O", 0.276, 0.5129, 0.7929], ["O", 0.1896, 0.4503, 0.9419], ["O", 0.9545, 0.8265, 0.7652], ["Si", 0.2083, 0.2035, 0.8219], ["O", 0.6343, 0.525, 0.9535], ["O", 0.0988, 0.2034, 0.612], ["O", 0.5983, 0.015, 0.8375], ["Al", 0.8483, 0.0038, 0.9272], ["Si", 0.5205, 0.8754, 0.6943], ["Si", 0.8372, 0.2027, 0.5517], ["O", 0.1238, 0.077, 0.9808], ["Al", 0.3704, 0.3924, 0.7957], ["O", 0.5136, 0.01, 0.7002], ["O", 0.6576, 0.8526, 0.7006], ["Al", 0.0365, 0.4624, 0.6945], ["O", 0.5315, 0.3593, 0.6776], ["O", 0.2667, 0.072, 0.632], ["Al", 0.0845, 0.7747, 0.7531], ["O", 0.2089, 0.2405, 0.9385], ["Al", 0.5701, 0.6302, 0.517], ["O", 0.3614, 0.4173, 0.8498], ["O", 0.5078, 0.6958, 0.9357], ["Si", 0.8693, 0.8149, 0.5164], ["O", 0.6571, 0.205, 0.6482], ["O", 0.9459, 0.0511, 0.7542], ["Al", 0.6216, 0.2065, 0.5991], ["Al", 0.7429, 0.9247, 0.7359], ["O", 0.3907, 0.8464, 0.4711], ["O", 0.8987, 0.3724, 0.4537], ["O", 0.2323, 0.7154, 0.7515], ["O", 0.07, 0.6514, 0.7869], ["Al", 0.3291, 0.8221, 0.647], ["O", 0.8194, 0.2819, 0.7716], ["Si", 0.4606, 0.3092, 0.5075], ["Al", 0.1724, 0.3904, 0.6248], ["O", 0.4715, 0.179, 0.5085], ["O", 0.2697, 0.8044, 0.6012], ["O", 0.4381, 0.3835, 0.9675], ["O", 0.6354, 0.8055, 0.8442], ["Al", 0.4992, 0.4904, 0.8519], ["O", 0.4203, 0.7825, 0.548], ["O", 0.7969, 0.9249, 0.787], ["O", 0.8579, 0.6532, 0.7283], ["O", 0.4715, 0.8464, 0.6514], ["Si", 0.0913, 0.7216, 0.521], ["Si", 0.1395, 0.9616, 0.8077], ["O", 0.7944, 0.4254, 0.524], ["O", 0.2587, 0.2027, 0.8649], ["O", 0.0812, 0.6331, 0.5551], ["Si", 0.5983, 0.2771, 0.862], ["O", 0.2283, 0.0134, 0.9082], ["O", 0.6225, 0.5606, 0.8369], ["O", 0.8319, 0.2149, 0.5028], ["O", 0.5901, 0.204, 0.7231], ["O", 0.3002, 0.2596, 0.7927], ["O", 0.0705, 0.6381, 0.9454], ["O", 0.9411, 0.4121, 0.7284], ["O", 0.4076, 0.9222, 0.9765], ["O", 0.9797, 0.0263, 0.9147], ["O", 0.6324, 0.2893, 0.96], ["Al", 0.0358, 0.2087, 0.6606], ["Si", 0.3011, 0.7365, 0.5632], ["O", 0.1253, 0.3916, 0.5746], ["O", 0.0159, 0.3195, 0.9525], ["O", 0.4973, 0.2173, 0.842], ["Al", 0.5602, 0.4047, 0.9413], ["O", 0.9092, 0.5056, 0.9289], ["O", 0.5575, 0.3888, 0.8882], ["O", 0.8543, 0.8611, 0.47], ["O", 0.3719, 0.4957, 0.6883], ["Si", 0.4664, 0.4344, 0.7103], ["O", 0.0961, 0.6751, 0.475], ["O", 0.7381, 0.3486, 0.7033], ["Al", 0.6065, 0.5236, 0.7805], ["Al", 0.6627, 0.3965, 0.5516], ["O", 0.9966, 0.4785, 0.5085], ["O", 0.4092, 0.1194, 0.9382], ["O", 0.8364, 0.9572, 0.6982], ["O", 0.7311, 0.9281, 0.6217], ["O", 0.7311, 0.2685, 0.5697], ["Si", 0.9345, 0.9452, 0.7819], ["O", 0.4691, 0.1709, 0.5881], ["Al", 0.257, 0.5703, 0.6779], ["O", 0.6934, 0.3175, 0.8324], ["O", 0.0098, 0.9679, 0.8208], ["O", 0.4138, 0.6084, 0.8657], ["O", 0.3897, 0.3532, 0.4697], ["Si", 0.7939, 0.6187, 0.7663], ["O", 0.7164, 0.6861, 0.9028], ["Al", 0.345, 0.507, 0.5319], ["Si", 0.6336, 0.6523, 0.9378], ["O", 0.0011, 0.8194, 0.5249], ["O", 0.8563, 0.3886, 0.994], ["O", 0.5804, 0.3661, 0.5069], ["O", 0.1852, 0.5923, 0.8711], ["O", 0.6382, 0.0759, 0.5683], ["Al", 0.2914, 0.5408, 0.8452], ["O", 0.5495, 0.5117, 0.7335], ["Si", 0.2306, 0.1697, 0.6047], ["O", 0.5815, 0.7699, 0.5028], ["O", 0.1319, 0.8712, 0.9585], ["O", 0.1918, 0.0829, 0.8042], ["Si", 0.8199, 0.3791, 0.7392], ["Al", 0.1006, 0.9974, 0.9366], ["O", 0.6527, 0.0256, 0.7574], ["O", 0.3071, 0.6255, 0.9428], ["Si", 0.8055, 0.2552, 0.818], ["Al", 0.7107, 0.0268, 0.8065], ["Al", 0.4728, 0.084, 0.8271], ["Al", 0.4255, 0.3082, 0.5934], ["Al", 0.9825, 0.6104, 0.8257], ["O", 0.458, 0.1081, 0.7718], ["O", 0.7589, 0.4851, 0.7643], ["O", 0.4942, 0.9721, 0.5155], ["O", 0.9455, 0.2799, 0.5572], ["O", 0.1577, 0.522, 0.7169], ["Al", 0.7768, 0.8646, 0.662], ["O", 0.6771, 0.7383, 0.9721], ["O", 0.9665, 0.6545, 0.8744], ["Al", 0.3108, 0.794, 0.7205], ["Al", 0.9429, 0.0627, 0.7031], ["O", 0.2202, 0.1737, 0.557], ["Al", 0.0927, 0.2547, 0.5562], ["O", 0.1543, 0.9013, 0.7661], ["O", 0.9073, 0.1801, 0.6774], ["O", 0.1008, 0.2764, 0.8147], ["O", 0.9055, 0.294, 0.8455], ["O", 0.8151, 0.3162, 0.9218], ["O", 0.6547, 0.1933, 0.8934], ["Si", 0.484, 0.0126, 0.9513], ["Si", 0.9558, 0.628, 0.9197], ["O", 0.0803, 0.2742, 0.5032], ["O", 0.6713, 0.6648, 0.7762], ["Si", 0.6355, 0.2794, 0.686], ["O", 0.3896, 0.368, 0.5455], ["Si", 0.9381, 0.6799, 0.6884], ["Si", 0.2915, 0.9291, 0.8747], ["Si", 0.4711, 0.8419, 0.5102], ["O", 0.7906, 0.8824, 0.5437], ["O", 0.0043, 0.4713, 0.8222], ["Si", 0.723, 0.226, 0.9324], ["Al", 0.1826, 0.585, 0.7631], ["O", 0.8303, 0.687, 0.5108], ["Al", 0.2291, 0.0451, 0.6826], ["O", 0.6621, 0.5898, 0.4756], ["O", 0.0479, 0.7385, 0.7042], ["O", 0.8415, 0.6439, 0.8115], ["O", 0.8952, 0.7263, 0.944], ["Si", 0.1311, 0.339, 0.9263], ["Al", 0.1061, 0.4995, 0.5409], ["Al", 0.754, 0.9856, 0.5773], ["O", 0.4056, 0.3471, 0.7427], ["O", 0.6508, 0.554, 0.5502], ["O", 0.3036, 0.7065, 0.6771], ["O", 0.2954, 0.1392, 0.7122], ["O", 0.3174, 0.6065, 0.5664], ["O", 0.5717, 0.071, 0.9822], ["Al", 0.7745, 0.8024, 0.9368], ["O", 0.4498, 0.5652, 0.503], ["O", 0.8555, 0.0853, 0.5698], ["Al", 0.1844, 0.5851, 0.9213], ["O", 0.0846, 0.3472, 0.6653], ["Al", 0.3878, 0.6949, 0.9067], ["Al", 0.7656, 0.5609, 0.5158], ["O", 0.4495, 0.8221, 0.7297], ["O", 0.779, 0.1169, 0.9497], ["O", 0.5081, 0.4349, 0.8027]]}, "definitions": "The barrier for holes is the channel's valence edge less the insulator's, and that for electrons is the insulator's conduction edge less the channel's. By our own rule, the glass's valence edge passes over one filled level for every 20 anions, which in oxides usually puts it 0.2 to 0.7 eV under the highest, and with nitrogen can put it further. Its conduction edge passes over up to as many empty levels that are spread over fewer than ten atoms.", "run_times": ["r²SCAN and HSE06 on the channel's crystal in our DFT code (8 atoms): 52 s on 16 vCPUs (AMD EPYC).", "melt, quench and vibrations of the glass with PET-MAD, 6 runs (116 atoms): 2,317 to 2,415 s each on 4 vCPUs (AMD EPYC).", "r²SCAN relaxation of the glass in our DFT code, 6 runs (116 atoms): 118 to 211 s each on 16 vCPUs (AMD EPYC, Intel Xeon).", "levels of the glass in our DFT code, once with HSE06 and twice with dielectric-dependent PBE0, 6 runs (116 atoms): 167 to 314 s each on 16 vCPUs (AMD EPYC, Intel Xeon).", "melt and quench of the insulator on the channel with PET-MAD, 10 runs (281 atoms): 688 to 1,924 s each on 16 vCPUs (AMD EPYC, Intel Xeon).", "r²SCAN relaxation of the stack in our DFT code, 10 runs (281 atoms): 250 to 526 s each on 16 vCPUs (AMD EPYC, Intel Xeon)."]}